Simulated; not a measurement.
{"formula": "CaSn(PO4)2", "space_group": "C2/m", "property": "lattice thermal conductivity", "of": {"temperature_K": 300}, "method": {"name": "harmonic phonons by finite displacements in r²SCAN", "program": "Our DFT code for the forces and phonopy 4.13 for the interpolation, with our own scripts for the force constants and sums", "known_error": "In our tests of r²SCAN, 11 of 136 crystals with a measured structure had an imaginary mode, and in 7 crystals whose lowest mode was at 20i to 73i cm⁻¹, VASP's lay within 9 cm⁻¹ of it."}, "notes": ["Wavevectors q are in the reciprocal axes of the conventional cell.", "The values leave out spin–orbit coupling.", "The remaining notes are on the crystal's structure and ground state.", "The gap in r²SCAN is typically 20 to 30% too narrow, by our tests."], "caution": "Some of these results are doubtful; see the notes after them.", "structure": {"cell": {"a": 7.995, "b": 5.278, "c": 7.177, "beta": 91.45}, "sites": [["Ca", "2a", 0, 0, 0], ["Sn", "2c", 0, 0, 0.5], ["P", "4i", 0.3613, 0, 0.7274], ["O", "4i", 0.247, 0, 0.5527], ["O", "4i", 0.2791, 0, 0.9124], ["O", "8j", 0.0257, 0.2588, 0.2861]], "relaxed_in": "r²SCAN", "starting_structure": "a calculated one, made by putting other elements into a structure from the Materials Project or the Crystallography Open Database and relaxing it with the learned potential PET-OMat"}, "values": {"conductivity_W_per_m_K": null}, "ground_state": {"method": "r²SCAN", "program": "our DFT code", "energy_above_hull_meV_per_atom": 2, "magnetic_order": "none"}, "notes_on_the_results": {"notes": ["No conductivity was calculated, since the Boltzmann equation needs every phonon to be real.", "There are imaginary modes at 3 of the 9 wavevectors that were calculated. The lowest calculated mode is 47i cm⁻¹ at q = (0, 0, 1/2). It has 52% of its kinetic energy on O and 48% on Ca. Ca moves furthest. So the crystal would distort at 0 K, unless zero-point motion prevents it. Heat can make such a structure stable, which harmonic phonons can't show."]}, "run_times": {"this_property": ["Our DFT code, r²SCAN single point, 27 runs (12 atoms, 96 k-points): 12 to 18 s each on 4 vCPUs (AMD EPYC), summing to 6.8 min.", "Our DFT code, r²SCAN single point, 115 runs: from 6 s (24 atoms, 48 k-points) to 31 s (48 atoms, 24 k-points) on 16 vCPUs, summing to 26 min.", "Our DFT code, r²SCAN DFPT permittivity and Born charges with their ground state (12 atoms, 60 k-points, further k-points of its own for the field's response): 7 s on 16 vCPUs (AMD EPYC).", "phonopy, phonon spectrum and thermal properties from given force constants (12 atoms): 4 s on 4 vCPUs (AMD EPYC).", "phonopy, phonon density of states from given force constants (12 atoms): 2 s on 4 vCPUs (AMD EPYC).", "Together these used 7.5 vCPU-hours."]}}